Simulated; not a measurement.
{"formula": "GaTaO4", "space_group": "P2/c", "property": "orbital make-up of the electronic states", "method": {"name": "r²SCAN, with Löwdin's projections of the states", "program": "our DFT code", "known_error": "In our tests on 61 crystals, our DFT code and VASP agreed within 0.05 eV on a centre and 1 point on a share nine times in ten, but another choice of orbitals often changes a share by 10 to 60% of itself, and typically moves a centre by 0.1 eV, or by 0.3 for an early metal's d and 0.7 for a metal's p."}, "notes": ["Our DFT code projects the states on free atoms' orbitals, made orthogonal by Löwdin's method, and our own script averages over energy, so counts and shares are approximate.", "A shell's centre is the mean energy of the middle 80% of its filled states, over all its element's atoms, and its marks are the means around their 10% and 90% points. Its count includes its share of the bonds, so a formally empty shell has one too.", "What a shell has below the lowest energy that is counted, as in the 2s bands of N, O and F, is left out, so its count can be short.", "Energies are from the valence-band top, and states are counted down to −12 eV, or −17 for Ga 4s. A shell may have gaps between its marks, so its centre is a mean and needn't be a level. Weight in a distant band can pull a mark far out, and the centre too.", "The shares of the highest filled and the lowest empty state are means over any states that are degenerate with them. Those within 0.3 eV can differ, since a flatter band nearby can outweigh that state.", "The rest of the states lies in shells that aren't named, such as most elements' outer s, or in no orbital, as between the atoms. Most metals' empty p shells aren't projected on, so their neighbours' counts and shares take in part of that weight.", "These states are calculated without spin–orbit coupling, which would split Ta 5d.", "The remaining notes are on the crystal's structure and ground state.", "In a wide-gap oxide of Ti, V, Nb, Ta, Mo or W, the gap in r²SCAN is typically 0 to 15% below the measured edge of absorption, by our tests."], "values": {"filled_shells": {"Ga 4s": {"electrons_per_atom": 0.5, "centre_eV": -5.87, "lower_mark_eV": -6.4, "upper_mark_eV": -3.4}, "Ga 4p": {"electrons_per_atom": 0.7, "centre_eV": -3.85, "lower_mark_eV": -5.2, "upper_mark_eV": -1.7}, "Ta 5d": {"electrons_per_atom": 2.3, "centre_eV": -3.55, "lower_mark_eV": -5.6, "upper_mark_eV": -1.4}, "O 2p": {"electrons_per_atom": 4.9, "centre_eV": -2.33, "lower_mark_eV": -5.1, "upper_mark_eV": -0.4}}, "shares_within_0.3_eV_of_the_valence_band_top_percent": {"O 2p": 97, "Ta 5d": 1, "the rest": 1}, "shares_within_0.3_eV_of_the_conduction_band_bottom_percent": {"Ta 5d": 62, "Ga 4s": 16, "O 2p": 14, "Ga 4p": 2, "the rest": 6}, "shares_of_the_highest_filled_state_percent": {"O 2p": 98, "Ta 5d": 1, "the rest": 1}, "shares_of_the_lowest_empty_state_percent": {"Ta 5d": 61, "Ga 4s": 17, "O 2p": 16, "Ga 4p": 1, "the rest": 6}}, "structure": {"cell": {"a": 4.595, "b": 5.574, "c": 4.966, "beta": 90.53}, "sites": [["Ga", "2e", 0, 0.1617, 0.25], ["Ta", "2f", 0.5, 0.6797, 0.25], ["O", "4g", 0.229, 0.1139, 0.9207], ["O", "4g", 0.2718, 0.386, 0.4194]], "relaxed_in": "r²SCAN", "starting_structure": "a calculated one from the Materials Cloud three-dimensional crystals database, as copied in the data set Massive Atomic Diversity"}, "ground_state": {"method": "r²SCAN", "program": "our DFT code", "energy_above_hull_meV_per_atom": 0, "magnetic_order": "none"}, "run_times": {"this_property": ["Our DFT code, r²SCAN single point with density of states (12 atoms, 150 k-points, 1,320-point k-mesh for the density of states): 15 s on 16 vCPUs (AMD EPYC)."]}}